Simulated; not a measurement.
{"material": "amorphous Ge₃₃Se₃₇S₃₀", "family": "infrared chalcogenide glasses", "design": {"base": "Ge", "second": "S", "second_percent": 30, "third": "Se", "third_percent": 37, "fourth": null, "fourth_percent": 0}, "nominal_atomic_percent": {"Ge": 33.0, "S": 30.0, "Se": 37.0}, "method": "One cell of this glass, which learned potentials quenched from the melt and DFT then relaxed. One cell's values scatter about the glass's. The melts were cooled under a load, which was chosen to bring six trial glasses near their measured densities. So fast a quench leaves more disorder than a real glass has, and the composition may really crystallise or unmix. VASP then calculated the cells in r²SCAN+rVV10 at one k-point, without spin. A cell counts as relaxed if no force is over 0.15 eV/Å. A learned potential proposes how the ions follow a strain or a field, and directions in which it slides are pinned. That can leave one cell's modulus a fifth too high. The moduli are Voigt's averages, an upper bound. Neighbours are counted within 0.4 Å of the sum of their covalent radii but not across four-membered rings, and their means are over the atoms. The mean bond length averages each kind of bond's median. The formation energy is from the elements' crystals and molecules, whose runs had their own cutoff and k-meshes, with no correction. The electrons' responses are plain r²SCAN's. The spectrum is of independent electrons on a finer mesh, with the empty bands raised by HSE06's shift. Tauc's line is fitted where α is 100,000 to 400,000 per cm. The index is at 1550 nm, from that spectrum alone. The index leaves out the defects' absorption, below the Tauc gap or under 0.25 eV in r²SCAN. A nearly gapless cell's index can be a fifth from the others'.", "check_against_measurements": {"summary": "Against measurements on chalcogenide films and glasses, this method's mean error, and its root-mean-square error in a change, were: density 3% low and 4% (32 cases, and 1 with no value); Young's modulus 14% low and 20% (32 cases); index 7% high and 11% (18 cases); dielectric constant κ 4% high and 24% (8 cases, and 2 with no value); Tauc gap 22% low and 29% (27 cases). Over amorphous materials of all sorts, they were 1% high and 2% for 50 bond lengths, and 1% high and 13% for 53 coordination numbers. Between like materials the Tauc gap did no better than predicting no change. There were too few cases to judge dielectric constant κ. No formation energy or thermal conductivity was compared.", "properties": {"density": {"bar": "met", "least_change_taken_as_resolved": "10%"}, "Young's modulus": {"bar": "missed, with an error in a change of 20%, against a bar of 13% and 44% for predicting no change", "least_change_taken_as_resolved": "22%"}, "refractive index": {"bar": "missed, with an error in a change of 11%, against a bar of 3.5% and 22% for predicting no change", "least_change_taken_as_resolved": "13%"}, "mean bond length": {"bar": "missed, with an error in a change of 2.7% among films, against a bar of 2% and 22% for predicting no change", "least_change_taken_as_resolved": "4%"}, "mean coordination number": {"bar": "missed, with an error in a change of 13% (15% among films), against a bar of 10% and 69% for predicting no change", "least_change_taken_as_resolved": "17%"}}, "failed": {"Tauc gap, between like materials": "an error in a change of 29%, against a bar of 9% and 24% for predicting no change"}}, "atoms_in_the_cell": {"Ge": 33, "S": 30, "Se": 37}, "density_g_per_cm3": 3.528, "youngs_modulus_gpa": 16.74, "mean_coordination": 2.68, "mean_bond_length_angstrom": 2.316, "formation_energy_ev_per_atom": -0.235, "static_dielectric_constant": 7.651, "refractive_index": 2.307, "tauc_gap_ev": 1.66, "bulk_modulus_gpa": 13.596, "shear_modulus_gpa": 6.464, "electronic_dielectric_constant": 5.298, "hse06_gap_between_levels_at_gamma_ev": 1.421, "failures": [], "structure_from_the_learned_potential": {"cubic_cell_side_angstrom": 14.294, "positions_angstrom": {"Ge": [[2.794, 13.797, 12.345], [5.488, 7.279, 9.073], [7.236, 9.405, 11.027], [12.655, 2.743, 5.097], [10.188, 3.361, 11.677], [1.607, 7.804, 12.41], [10.353, 8.464, 2.839], [11.528, 0.232, 6.385], [6.295, 1.215, 8.206], [12.781, 11.163, 6.357], [4.877, 6.88, 1.663], [9.363, 1.736, 8.778], [9.77, 10.507, 12.9], [3.772, 13.123, 8.73], [5.842, 12.192, 3.549], [10.526, 8.657, 6.621], [8.498, 1.64, 13.471], [1.242, 6.408, 1.249], [1.066, 12.283, 7.407], [5.004, 8.711, 3.997], [13.616, 4.849, 12.334], [12.562, 5.547, 3.242], [3.121, 13.644, 1.77], [13.799, 14.041, 1.048], [1.449, 9.186, 9.036], [5.261, 1.351, 4.023], [0.614, 1.476, 12.33], [6.802, 14.207, 1.032], [11.815, 11.753, 1.277], [4.133, 3.184, 6.151], [5.181, 6.92, 12.512], [10.553, 8.924, 10.082], [3.754, 6.633, 6.584]], "S": [[3.614, 12.375, 3.539], [1.186, 8.379, 0.214], [11.412, 4.867, 12.764], [0.399, 11.791, 5.345], [3.181, 8.323, 5.276], [8.259, 3.737, 12.782], [5.563, 13.482, 7.481], [0.757, 13.699, 11.476], [9.242, 8.57, 4.821], [2.656, 4.828, 5.895], [10.01, 12.186, 0.023], [13.057, 3.359, 2.988], [10.141, 3.721, 9.495], [10.584, 1.887, 5.208], [11.618, 7.12, 9.303], [8.226, 11.338, 11.436], [8.839, 7.841, 11.066], [11.083, 0.31, 8.579], [6.299, 9.348, 8.981], [6.654, 12.045, 1.482], [3.189, 5.461, 1.856], [6.2, 6.092, 0.033], [8.59, 9.237, 1.732], [2.773, 1.639, 12.977], [6.086, 6.812, 3.568], [5.932, 6.395, 7.05], [12.655, 8.968, 6.026], [3.097, 6.147, 12.318], [11.591, 5.7, 5.233], [6.172, 5.954, 10.722]], "Se": [[9.004, 8.505, 13.981], [4.777, 1.197, 1.64], [10.04, 6.666, 7.826], [10.37, 1.039, 12.166], [0.035, 3.169, 10.786], [5.464, 9.253, 12.583], [11.961, 13.787, 2.494], [4.555, 13.069, 10.937], [13.223, 1.546, 13.941], [1.889, 0.105, 8.086], [6.302, 10.426, 5.02], [7.618, 0.85, 10.123], [6.688, 0.179, 13.018], [13.039, 4.597, 6.499], [13.782, 0.813, 5.831], [6.973, 14.072, 4.462], [14.042, 6.924, 11.253], [3.026, 10.946, 7.846], [3.073, 7.068, 8.874], [12.307, 9.772, 2.476], [9.955, 10.328, 8.249], [8.039, 2.087, 6.85], [11.78, 10.144, 11.689], [1.261, 0.568, 2.437], [3.227, 1.215, 5.169], [10.758, 6.279, 1.897], [3.22, 12.29, 14.152], [13.414, 11.69, 8.601], [4.539, 2.814, 8.461], [0.297, 4.49, 0.197], [10.903, 12.377, 5.535], [0.191, 6.904, 3.326], [13.884, 11.886, 0.098], [5.956, 3.506, 4.615], [4.252, 9.177, 1.811], [8.616, 1.312, 1.555], [2.054, 9.833, 11.311]]}}, "structure_relaxed_by_dft": {"cubic_cell_side_angstrom": 14.351, "positions_angstrom": {"Ge": [[2.73, 13.73, 12.306], [5.426, 7.509, 9.172], [7.211, 9.537, 11.155], [12.681, 2.727, 5.045], [10.233, 3.271, 11.725], [1.559, 7.851, 12.439], [10.395, 8.539, 2.885], [11.643, 0.198, 6.369], [6.429, 1.056, 8.272], [12.843, 11.209, 6.349], [4.848, 6.972, 1.669], [9.506, 1.6, 8.787], [9.785, 10.568, 13.005], [3.875, 13.143, 8.654], [5.867, 12.331, 3.568], [10.551, 8.725, 6.673], [8.477, 1.546, 13.503], [1.257, 6.423, 1.227], [1.118, 12.361, 7.319], [4.988, 8.78, 4.041], [13.64, 4.832, 12.415], [12.602, 5.6, 3.257], [3.164, 13.57, 1.672], [13.9, 14.071, 1.074], [1.427, 9.293, 9.026], [5.791, 1.987, 3.801], [0.6, 1.43, 12.312], [6.68, 14.204, 0.999], [11.857, 11.816, 1.302], [4.336, 3.202, 6.355], [5.15, 7.056, 12.592], [10.529, 9.014, 10.151], [3.744, 6.631, 6.704]], "S": [[3.612, 12.31, 3.47], [1.188, 8.411, 0.211], [11.437, 4.796, 12.848], [0.379, 11.812, 5.284], [3.147, 8.229, 5.279], [8.274, 3.653, 12.763], [5.733, 13.389, 7.479], [0.693, 13.729, 11.383], [9.271, 8.72, 4.854], [2.673, 4.75, 6.299], [10.018, 12.233, 0.097], [12.993, 3.405, 2.93], [10.26, 3.611, 9.539], [10.628, 1.826, 5.21], [11.583, 7.179, 9.384], [8.241, 11.446, 11.568], [8.798, 7.946, 11.137], [11.329, 0.285, 8.584], [6.213, 9.593, 9.145], [6.563, 12.036, 1.443], [3.199, 5.488, 1.863], [6.175, 6.188, 0.025], [8.626, 9.299, 1.769], [2.755, 1.519, 12.945], [6.137, 6.942, 3.498], [5.927, 6.532, 7.223], [12.702, 8.995, 6.107], [3.081, 6.221, 12.385], [11.679, 5.767, 5.28], [6.145, 6.149, 10.795]], "Se": [[8.992, 8.568, 14.069], [4.662, 1.043, 1.502], [10.049, 6.726, 7.87], [10.434, 0.971, 12.26], [0.006, 3.188, 10.834], [5.442, 9.388, 12.735], [12.019, 13.864, 2.492], [4.492, 12.959, 10.912], [13.301, 1.489, 13.965], [2.058, 0.105, 7.89], [6.22, 10.502, 5.074], [7.838, 0.606, 10.136], [6.722, 0.059, 13.006], [13.077, 4.559, 6.488], [13.878, 0.808, 5.733], [7.103, 14.098, 4.406], [14.005, 6.938, 11.376], [3.045, 10.976, 7.794], [3.026, 7.219, 8.973], [12.357, 9.826, 2.499], [9.97, 10.405, 8.29], [8.14, 1.992, 6.897], [11.78, 10.252, 11.73], [1.313, 0.473, 2.423], [3.644, 1.489, 4.938], [10.77, 6.348, 1.961], [3.034, 12.174, 14.082], [13.513, 11.83, 8.562], [4.584, 2.503, 8.673], [0.315, 4.487, 0.195], [10.945, 12.397, 5.556], [0.215, 6.899, 3.319], [13.921, 11.898, 0.12], [6.24, 4.018, 5.374], [4.119, 9.24, 1.879], [8.526, 1.257, 1.513], [1.96, 9.895, 11.355]]}}, "run_times": ["melt and quench on a learned NEP in LAMMPS, and an anneal on PET-MAD-S 1.6, 6 runs (100 atoms): 1,139 to 1,654 s each on 4 vCPUs (AMD EPYC).", "r²SCAN+rVV10 relaxation in VASP, 6 runs (100 atoms): 539 to 1,708 s each on 16 vCPUs (AMD EPYC, Intel Xeon).", "r²SCAN response to a field in VASP, 4 runs (100 atoms): 2,239 to 3,266 s each on 16 vCPUs (AMD EPYC).", "r²SCAN+rVV10 force constants in VASP, 4 runs (100 atoms): 853 to 1,745 s each on 16 vCPUs (AMD EPYC, Intel Xeon).", "r²SCAN+rVV10 elastic constants in VASP, 6 runs (100 atoms): 886 to 1,622 s each on 16 vCPUs (AMD EPYC, Intel Xeon).", "HSE06 levels in VASP, 4 runs (100 atoms): 123 to 199 s each on 16 vCPUs (AMD EPYC, Intel Xeon).", "r²SCAN optical spectrum in VASP, 4 runs (100 atoms): 491 to 810 s each on 16 vCPUs (AMD EPYC)."]}